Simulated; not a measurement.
{"formula": "K3Y2HfS6", "space_group": "C2/m", "property": "Bader charges", "method": {"name": "r²SCAN, with Bader's analysis of the density", "program": "our DFT code", "known_error": "In our tests on over 100 crystals, our DFT code's and VASP's mean charges of an element differed by 0.01 e in the median, and by about 0.3 e at most, in perchlorates, where our DFT code's match a calculation with all the electrons."}, "notes": ["A Bader charge is not an oxidation state: in a salt it's usually smaller, and in an alloy it also counts how the atoms share the space.", "Our own script averages the atoms' charges, and gives any maximum of the density on a bond between two like atoms of a non-metal or metalloid to those atoms.", "Electrons between the atoms, as in an electride, count as an atom's unless the density has a maximum there.", "The values leave out spin–orbit coupling."], "structure": {"cell": {"a": 6.803, "b": 11.782, "c": 7.671, "beta": 107.23}, "sites": [["K", "2a", 0, 0, 0], ["K", "4g", 0, 0.3297, 0], ["Y", "4h", 0, 0.1663, 0.5], ["Hf", "2d", 0, 0.5, 0.5], ["S", "4i", 0.2513, 0, 0.7023], ["S", "8j", 0.2255, 0.3417, 0.7015]], "relaxed_in": "r²SCAN", "starting_structure": "a calculated one from the Alexandria database"}, "values": {"mean_charges_e": {"K": 0.8, "Y": 1.96, "Hf": 2.17, "S": -1.41}, "mean_basin_volumes_Å3": {"K": 20.5, "Y": 14.8, "Hf": 13.2, "S": 31.6}}, "ground_state": {"method": "r²SCAN", "program": "our DFT code", "energy_above_hull_meV_per_atom": 34, "magnetic_order": "none"}, "notes_on_the_results": {"notes": ["The remaining notes are on the crystal's structure and ground state.", "The ground state's Fermi level lies about 0.4 eV above a gap of about 2.4 eV, with 1 electron between them for every 12 atoms."]}, "run_times": {"this_property": ["Our DFT code, r²SCAN single point with Bader charges (12 atoms, 360 k-points): 12 s on 16 vCPUs (Intel Xeon)."]}}